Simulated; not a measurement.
{"material": "amorphous As₁₇Se₅₈Te₁₃S₁₂", "nominal_atomic_percent": {"As": 17.0, "S": 12.0, "Se": 58.0, "Te": 13.0}, "how_its_cells_were_made": "A learned potential (a NEP) cooled 6 melts of about 100 atoms (starting temperature 1200 K) at 0.7 K/ps, under 0.3 GPa, and another, PET-MAD, annealed them. VASP, in r²SCAN+rVV10 without spin, then relaxed each glass's atoms and volume at 0 K. The melts were cooled under a load, which was chosen to bring six trial glasses near their measured densities. So fast a quench leaves more disorder than a real glass has, and the composition may really crystallise or unmix.", "cell": "Number 5 of 6. One cell's values scatter about the glass's.", "atoms_in_the_cell": {"As": 16, "S": 12, "Se": 57, "Te": 13}, "structure": {"method": "A learned potential's quench, last relaxed in r²SCAN+rVV10 by our DFT code.", "cubic_cell_side_angstrom": 14.319, "positions_angstrom": {"As": [[12.36, 11.06, 1.18], [1.89, 8.1, 1.45], [0.22, 7.2, 8.4], [3.43, 13.38, 3.13], [0.78, 13.52, 5.03], [2.86, 5.64, 4.18], [8.8, 9.81, 0.95], [11.65, 5.87, 0.18], [13.92, 10.28, 8.77], [5.44, 9.5, 8.0], [8.12, 13.56, 7.17], [8.73, 5.89, 12.9], [7.58, 1.38, 0.89], [5.28, 12.39, 9.9], [11.81, 2.79, 10.49], [4.65, 9.11, 0.17]], "S": [[0.95, 9.11, 7.4], [4.06, 7.81, 1.97], [8.43, 6.06, 5.62], [9.67, 3.51, 10.03], [10.79, 2.22, 5.13], [2.82, 1.21, 2.72], [3.64, 13.0, 13.92], [7.57, 11.51, 0.07], [0.33, 1.84, 0.35], [7.88, 3.65, 1.09], [9.51, 0.75, 14.13], [3.95, 1.38, 11.18]], "Se": [[8.54, 0.2, 10.52], [1.35, 12.63, 2.11], [4.05, 2.31, 4.17], [8.51, 8.23, 5.72], [14.08, 4.96, 12.38], [4.29, 8.53, 6.12], [10.83, 11.56, 9.75], [11.61, 11.55, 13.24], [12.7, 5.55, 3.71], [10.75, 13.75, 10.67], [2.75, 8.44, 13.26], [12.84, 12.69, 4.7], [1.38, 4.76, 5.88], [6.49, 1.14, 13.07], [0.93, 5.87, 0.95], [1.74, 14.22, 8.62], [4.31, 2.19, 13.27], [3.85, 3.25, 9.98], [0.68, 12.98, 11.88], [11.53, 3.47, 6.76], [10.55, 4.81, 3.1], [10.23, 11.08, 2.41], [4.96, 12.79, 1.38], [7.81, 0.09, 4.91], [14.1, 13.94, 9.85], [2.15, 11.48, 0.18], [1.63, 3.35, 9.3], [9.22, 11.51, 6.45], [1.43, 7.47, 4.04], [0.69, 9.81, 10.9], [2.38, 4.44, 2.05], [1.78, 12.5, 7.02], [10.96, 0.55, 1.49], [6.46, 10.51, 10.87], [10.46, 4.26, 13.17], [11.3, 11.97, 7.47], [8.52, 2.29, 5.14], [3.67, 10.8, 9.17], [9.87, 6.58, 1.7], [7.24, 9.0, 2.61], [11.61, 9.03, 4.75], [6.37, 5.44, 5.04], [12.43, 8.34, 8.86], [12.57, 2.01, 8.32], [0.25, 1.5, 5.46], [5.38, 7.48, 9.36], [1.39, 7.58, 10.46], [3.9, 6.09, 8.21], [5.87, 12.82, 7.51], [6.31, 7.72, 13.4], [9.61, 7.31, 11.1], [9.28, 6.34, 8.92], [12.81, 4.98, 10.37], [13.03, 8.77, 0.9], [4.28, 10.45, 4.75], [7.02, 4.57, 11.79], [8.79, 1.89, 8.85]], "Te": [[5.42, 4.29, 7.12], [5.07, 5.47, 13.16], [5.56, 4.19, 1.49], [12.33, 6.89, 5.87], [13.72, 10.35, 4.05], [12.59, 2.55, 1.41], [2.41, 2.51, 6.51], [11.96, 8.0, 12.94], [6.65, 11.03, 4.11], [0.78, 2.61, 12.35], [8.84, 8.8, 8.25], [13.12, 13.63, 13.45], [8.45, 11.46, 12.15]]}}, "density": {"method": "The volume that VASP's r²SCAN+rVV10 gave after the learned potential's quench.", "known_error": "It was about 4% under the measured density in 32 chalcogenide glasses and films.", "g_per_cm3": 4.38}, "thermal_conductivity": {"method": "Calculated by the harmonic theory of Allen and Feldman, in r²SCAN+rVV10 without spin, by our plane-wave PAW DFT code. That relaxed the cell's atoms again at its volume, to 0.003 eV/Å, and found its force constants by perturbation theory, at 300 eV and Γ. They were interpolated to 4×4×4 wavevectors, with the long-ranged forces of the Born charges. A mode's diffusivity sums its couplings to the others by the heat flux, and we gave that sum's delta function a Gaussian's standard deviation of 0.36 meV, which is four spacings of the lower half of the modes. The modes have Bose–Einstein statistics, and the structure is frozen at every temperature. Anharmonicity, the long free paths of sound waves, any electrons' heat and a film's interfaces are left out.", "known_error": "It usually reads low, and it failed its check on changes. For about 35 chalcogenide glasses and films at room temperature, it gave a median of about 0.75 of the measured value, and 0.6 to 1.15 for eight in ten. Most bulk selenides read about 0.7, as did Ge₂Sb₂Te₅, the best-measured film, while one laboratory's films and two Te-rich glasses mostly read high. It followed the changes among bulk Ge–Ga–Se glasses, but among like tellurides it did worse than assuming none. Other temperatures are unchecked, and many such glasses soften or crystallise below 600 K.", "at_300_k_w_per_m_k": 0.136, "along_x_y_and_z_at_300_k_w_per_m_k": [0.129, 0.136, 0.144], "by_temperature_w_per_m_k": {"100 K": 0.128, "150 K": 0.133, "200 K": 0.135, "250 K": 0.136, "300 K": 0.136, "400 K": 0.137, "500 K": 0.137, "600 K": 0.137}}, "dielectric_response": {"method": "Perturbation theory in r²SCAN+rVV10 by our DFT code, on one shifted k-point, with the ions' part from the harmonic modes at Γ. One soft mode can dominate that part in a cell.", "known_error": "These weren't checked against measurements, and defect levels in a quenched cell's gap can inflate them. In 99 chalcogenide cells the electronic constant was a median 6% above that of a method in VASP, and the static one 9%. In this cell, the program warned that the k-points may be too few for this response.", "electronic_dielectric_constant": 9.48, "static_dielectric_constant": 16.9, "mean_born_charges_e": {"As": 1.79, "S": -0.88, "Se": -0.58, "Te": 1.14}}, "run_times": ["r²SCAN+rVV10 relaxation, perturbation theory with a field and Allen–Feldman sums in our DFT code (98 atoms): 953 s on 16 vCPUs (AMD EPYC)."]}